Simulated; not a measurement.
{"formula": "CsBi2", "space_group": "Fd-3m", "property": "relaxed structure and ground state", "method": {"name": "r²SCAN+rVV10", "program": "dft", "spin_orbit_shift_from": {"band gap": "r²SCAN+rVV10+SOC", "formation energy": "r²SCAN+rVV10+SOC"}, "in_general": "The crystal is relaxed with density functional theory in a plane-wave PAW code, using r²SCAN+rVV10, with spin. That is r²SCAN, a meta-GGA functional, with the nonlocal rVV10 term for dispersion forces. DFT starts from a learned potential's guess (PET-MAD or PET-OMat) where that lies near the starting structure, and from the starting structure too where the guess goes far. A few collinear magnetic orders are tried wherever a moment survives, and the relaxation keeps the starting symmetry unless such an order lowers it. All this is at 0 K, for perfectly ordered crystals, without zero-point energy, spin–orbit coupling or a Hubbard U."}, "structure": {"origin_choice": 2, "cell": {"a": 9.683}, "sites": [["Cs", "8a", 0.125, 0.125, 0.125], ["Bi", "16d", 0.5, 0.5, 0.5]], "relaxed_in": "r²SCAN+rVV10", "starting_structure": "a calculated one from the Materials Project", "before_relaxation": {"space_group": "Fd-3m", "origin_choice": 2, "cell": {"a": 9.759}, "sites": [["Cs", "8a", 0.125, 0.125, 0.125], ["Bi", "16d", 0.5, 0.5, 0.5]]}}, "values": {"volume_Å3_per_atom": 37.83, "density_g_per_cm3": 8.06, "formation_energy_eV_per_atom": -0.411, "cohesive_energy_eV_per_atom": 2.37, "band_gap_eV": 0.0, "formation_energy_with_spin_orbit_eV_per_atom": -0.454, "band_gap_with_spin_orbit_eV": 0.0, "magnetic_order": "none"}, "notes_on_the_results": {"notes": ["Relaxed CsBi₂: space group Fd-3m, 6 atoms in the primitive cell, 37.83 Å³ per atom, 8.06 g/cm³", "Neighbours: Cs has 12 Bi at 4.01 Å and 4 Cs at 4.19 Å. Bi has 6 Bi at 3.42 Å and 6 Cs at 4.01 Å.", "Formation energy: −0.411 eV per atom, from bcc Cs (space group Im-3m) and rhombohedral Bi (space group R-3m).", "The final k-mesh (8×8×8) was chosen by PBEsol single points, as the coarsest of those tried that came within 3 meV per atom and 0.03 GPa of a run with 27,000 points. A metal's energy can swing from one mesh to the next, so the next finer ones needn't come as near.", "Magnetism: no moments. No lower state came from starting with parallel or opposed spins. The first, coarse run had moments, which died in the relaxation.", "Band gap (r²SCAN+rVV10): none, so it is a metal. The density of states at the Fermi level, averaged over about 0.1 eV, is 0.43 per eV per atom. It comes from the bands on a denser k-mesh, of about 3,000 points, which leaves it uncertain by about 5%.", "In r²SCAN+rVV10 it is a metal with spin–orbit coupling and without it.", "In r²SCAN+rVV10 the coupling lowers the formation energy by 0.043 eV per atom, to −0.454."]}, "run_times": {"this_calculation": ["r²SCAN+rVV10 single point, 6 runs (6 atoms): from 6 s to 16 s (both of those: 5×5×5 k-mesh, spin-polarised, light settings) on 4 vCPUs (AMD EPYC), summing to 59 s.", "r²SCAN+rVV10 single point, 2 runs (12 atoms, 108 k-points, spin-polarised, light settings): 10 to 12 s each on 16 vCPUs (AMD EPYC).", "r²SCAN+rVV10 relaxation, 2 runs (6 atoms, 6×6×6 k-mesh, spin-polarised, 5 steps): 10 to 17 s each on 16 vCPUs.", "r²SCAN+rVV10 relaxation (6 atoms, 8×8×8 k-mesh, 4 steps): 13 s on 4 vCPUs (Intel Xeon).", "PBEsol single point, 14 runs (6 atoms): from 6 s (432 k-points) to 2.3 min (30×30×30 k-mesh) on 4 vCPUs (Intel Xeon), summing to 6.6 min.", "r²SCAN+rVV10 single point with band energies (6 atoms, 8×8×8 k-mesh, bands at 132 k-points): 25 s on 4 vCPUs (Intel Xeon).", "r²SCAN+rVV10 single point with density of states (6 atoms, 8×8×8 k-mesh, 16×16×16 k-mesh for the density of states): 26 s on 4 vCPUs (Intel Xeon).", "r²SCAN+rVV10+SOC single point with density of states (6 atoms, 8×8×8 k-mesh, 16×16×16 k-mesh for the density of states): 79 s on 4 vCPUs (Intel Xeon).", "Together these used 53 vCPU-minutes."]}}